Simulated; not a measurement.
{"formula": "Ca2La2Ir", "space_group": "P4/mmm", "property": "Mössbauer parameters", "of": {"nucleus": "193Ir"}, "method": {"name": "r²SCAN", "program": "dft", "known_error": "These runs use's own PAW data, which differ from the ground state's."}, "notes": ["Spin–orbit coupling is left out, which can move the gradients at and beside Ir. In our tests it moved some heavy elements' by next to nothing, and Bi's in Bi₂Se₃ by over half."], "values": {"sites": {"Ir": {"isomer_shift_mm_per_s": 3.73, "quadrupole_splitting_mm_per_s": -5.65, "Vzz_1e21_V_per_m2": -36.6, "asymmetry": 0, "Vzz_axis": "along c (towards a neighbouring Ca)"}}}, "structure": {"cell": {"a": 5.61, "c": 5.886}, "sites": [["Ca", "1a", 0, 0, 0], ["Ca", "1c", 0.5, 0.5, 0], ["La", "2e", 0, 0.5, 0.5], ["Ir", "1b", 0, 0, 0.5]], "relaxed_in": "r²SCAN", "starting_structure": "a calculated one from the Alexandria database"}, "ground_state": {"method": "r²SCAN", "program": "dft", "energy_above_hull_meV_per_atom": null, "magnetic_order": null}, "notes_on_the_results": {"notes": ["The parameters are for atoms at rest. Velocities are for the γ ray of 73 keV. The splitting has the sign of eQVzz, for the ground level's tabulated quadrupole moment Q of +751 mb (Stone, IAEA, INDC(NDS)-0833, 2021).", "By Löwdin's projections in the DFT code, Ir's d orbitals hold 8.14 electrons, and dxy + dx²−y² − (dxz + dyz)/2 − dz² is −0.15, with z along the axis of Vzz. These counts move charge from anions to cations, so they compare only between sites with like neighbours, and to about 0.03 electron. A positive imbalance makes Vzz more positive, but uneven p orbitals, which aren't counted, often outweigh it.", "The isomer shift is against Ir metal, from the density at the nucleus by a straight line that is fitted to the measured shifts of 7 sites. So few sites make the known error itself unsure, and five of them are complex ions, which we calculated in salts of our own choice.", "The remaining notes are on the crystal's structure and ground state.", "We don't give the energy above the hull, which is in doubt."]}, "run_times": {"this_property": ["r²SCAN single point with electric field gradients (5 atoms, 2,178 k-points): 36 s on 4 vCPUs (Intel Xeon).", "r²SCAN single point with electric field gradients on a coarser k-mesh as a check (5 atoms, 1,008 k-points): 27 s on 4 vCPUs (Intel Xeon).", "r²SCAN single point (5 atoms, 490 k-points): 12 s on 4 vCPUs (AMD EPYC).", "Together these used 5.0 vCPU-minutes."]}}